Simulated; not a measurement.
{"material": "amorphous Zn₅₇In₂₉Sn₉Ga₅ oxide", "family": "amorphous oxide semiconductors", "design": {"base": "Zn", "second": "Sn", "second_percent": 9, "third": "In", "third_percent": 29, "fourth": "Ga", "fourth_percent": 5}, "nominal_atomic_percent": {"Ga": 2.21, "In": 12.83, "O": 55.75, "Sn": 3.98, "Zn": 25.22}, "method": "One cell of this glass, which learned potentials quenched from the melt and DFT then relaxed. One cell's values scatter about the glass's. Springs kept the hot anions from pairing. So fast a quench leaves more disorder than a real glass has, and the composition may really crystallise or unmix. VASP then calculated the cells in r²SCAN+rVV10 at one k-point, without spin. A cell counts as relaxed if no force is over 0.15 eV/Å. A learned potential proposes how the ions follow a strain or a field, and directions in which it slides are pinned. That can leave one cell's modulus a fifth too high. The moduli are Voigt's averages, an upper bound. Neighbours are counted within 1.32 times the cation's usual distance to its three nearest anions, and their means are over the cations. The mean bond length averages each kind of bond's median. The formation energy is from the elements' crystals and molecules, whose runs had their own cutoff and k-meshes, with no correction. The electrons' responses are plain r²SCAN's. ε∞ is from our DFT code, by perturbation theory on a 3×3×3 mesh, with the cells as VASP had relaxed them. The ions' part of κ is VASP's, with Born charges from a finite field at one k-point. The spectrum is VASP's, of independent electrons on a 3×3×3 mesh, with the empty bands raised by HSE06's shift. Tauc's line is fitted where α is 30,000 to 200,000 per cm, and no gap is given where it ends well below the cells' lowest transitions. The index is at 633 nm, from our DFT code's ε∞, with that spectrum's dispersion.", "check_against_measurements": {"summary": "Against measurements on dense films and bulk glasses of oxides and oxynitrides, this method's mean error, and its root-mean-square error in a change, were: density 1% low and 5% (45 cases); Young's modulus 18% low and 21% (29 cases); index 1% high and 3% (34 cases); dielectric constant κ 3% low and 37% (76 cases); Tauc gap 13% low and 23% (31 cases, and 1 with no value). Over amorphous materials of all sorts, they were 1% high and 2% for 50 bond lengths, and 1% high and 13% for 53 coordination numbers. No formation energy or thermal conductivity was compared. Those cases had ε∞ from VASP's finite field at one k-point, so the index and κ with our DFT code's ε∞ haven't been compared with measurements.", "properties": {"density": {"bar": "met", "least_change_taken_as_resolved": "12%"}, "Young's modulus": {"bar": "missed, with an error in a change of 21% (23% among films), against a bar of 11% and 64% for predicting no change", "least_change_taken_as_resolved": "26%"}, "refractive index": {"bar": "missed, with an error in a change of 4.1% among films, against a bar of 3.5% and 19% for predicting no change", "least_change_taken_as_resolved": "7%"}, "dielectric constant κ": {"bar": "missed, with an error in a change of 37% (45% among films), against a bar of 15% and 90% for predicting no change", "least_change_taken_as_resolved": "57%"}, "mean bond length": {"bar": "missed, with an error in a change of 2.7% among films, against a bar of 2% and 22% for predicting no change", "least_change_taken_as_resolved": "4%"}, "mean coordination number": {"bar": "missed, with an error in a change of 13% (15% among films), against a bar of 10% and 69% for predicting no change", "least_change_taken_as_resolved": "17%"}}}, "atoms_in_the_cell": {"Ga": 2, "In": 12, "O": 54, "Sn": 4, "Zn": 25}, "density_g_per_cm3": 6.09, "youngs_modulus_gpa": 96.178, "mean_coordination": 4.651, "mean_bond_length_angstrom": 2.051, "formation_energy_ev_per_atom": -1.625, "static_dielectric_constant": 14.328, "refractive_index": 2.23, "bulk_modulus_gpa": 92.915, "shear_modulus_gpa": 36.226, "electronic_dielectric_constant": 4.498, "hse06_gap_between_levels_at_gamma_ev": 1.914, "failures": [], "structure_from_the_learned_potential": {"cubic_cell_side_angstrom": 10.72, "positions_angstrom": {"Ga": [[1.658, 0.118, 10.456], [6.532, 2.698, 8.425]], "In": [[8.345, 4.828, 3.143], [10.355, 2.732, 8.557], [10.314, 5.413, 6.187], [10.517, 2.401, 1.526], [4.729, 10.624, 8.826], [10.225, 7.846, 3.85], [4.839, 0.048, 1.402], [1.555, 0.384, 3.241], [10.228, 8.64, 7.235], [7.243, 10.564, 6.702], [1.766, 4.545, 10.691], [4.972, 3.163, 0.587]], "O": [[3.464, 6.319, 6.687], [5.534, 8.802, 2.35], [1.438, 1.075, 1.295], [6.387, 9.007, 5.567], [0.333, 9.255, 2.389], [4.771, 2.104, 2.377], [6.441, 6.545, 7.021], [5.874, 1.259, 7.527], [9.367, 4.718, 7.918], [3.176, 3.024, 10.378], [3.848, 8.704, 8.245], [9.362, 7.277, 5.717], [1.271, 9.381, 6.401], [5.233, 0.677, 4.761], [0.551, 6.7, 7.739], [5.836, 1.189, 10.522], [3.538, 10.434, 10.548], [6.608, 3.717, 3.93], [8.224, 2.388, 9.183], [1.541, 3.843, 2.099], [0.239, 1.988, 6.591], [7.778, 1.501, 5.201], [5.752, 7.453, 10.155], [6.5, 3.944, 7.047], [5.98, 3.967, 9.663], [9.188, 4.199, 4.939], [2.894, 7.715, 1.17], [2.428, 1.829, 4.476], [10.195, 0.981, 3.392], [7.075, 0.437, 2.284], [8.552, 9.074, 3.676], [3.418, 10.159, 2.965], [8.483, 3.253, 1.776], [9.067, 7.944, 8.802], [3.644, 8.168, 4.758], [0.992, 1.157, 9.089], [8.146, 5.698, 10.024], [1.177, 9.112, 10.004], [1.209, 4.749, 5.106], [9.277, 10.404, 6.66], [1.434, 7.03, 3.793], [9.84, 6.139, 2.69], [10.442, 3.606, 10.521], [6.972, 6.472, 3.62], [3.224, 0.788, 7.608], [5.064, 5.24, 1.324], [0.503, 6.294, 0.082], [8.267, 8.796, 0.966], [9.422, 0.733, 0.618], [3.549, 3.311, 6.761], [3.978, 4.717, 4.265], [6.601, 9.562, 8.533], [1.393, 4.007, 8.456], [3.15, 6.0, 9.699]], "Sn": [[9.1, 10.261, 2.169], [4.998, 9.458, 4.228], [9.96, 6.223, 9.3], [6.498, 1.78, 3.593]], "Zn": [[2.281, 5.628, 7.968], [7.725, 1.104, 10.661], [1.731, 3.064, 5.876], [7.416, 5.394, 8.183], [2.81, 2.562, 8.535], [2.648, 8.265, 2.965], [2.736, 6.072, 4.911], [2.865, 8.038, 9.845], [5.563, 7.854, 8.056], [8.414, 3.946, 10.69], [7.533, 8.397, 9.947], [5.442, 5.256, 3.221], [2.888, 8.313, 6.61], [3.107, 3.219, 3.283], [0.775, 5.238, 3.14], [4.763, 7.304, 1.148], [7.349, 7.286, 5.464], [7.368, 7.955, 2.427], [0.808, 8.045, 0.858], [7.692, 3.419, 5.716], [9.736, 1.112, 5.329], [4.147, 1.595, 6.088], [5.044, 5.656, 9.937], [1.323, 0.352, 7.319], [4.757, 4.814, 6.358]]}}, "structure_relaxed_by_dft": {"cubic_cell_side_angstrom": 10.698, "positions_angstrom": {"Ga": [[1.637, 0.11, 10.426], [6.511, 2.686, 8.397]], "In": [[8.328, 4.829, 3.138], [10.326, 2.724, 8.543], [10.3, 5.409, 6.191], [10.487, 2.395, 1.53], [4.707, 10.607, 8.802], [10.21, 7.857, 3.875], [4.817, 0.042, 1.395], [1.557, 0.381, 3.235], [10.223, 8.629, 7.258], [7.238, 10.552, 6.688], [1.761, 4.531, 10.673], [4.964, 3.148, 0.587]], "O": [[3.471, 6.315, 6.684], [5.538, 8.785, 2.332], [1.434, 1.075, 1.292], [6.373, 8.989, 5.573], [0.337, 9.248, 2.396], [4.759, 2.093, 2.372], [6.416, 6.518, 7.001], [5.842, 1.253, 7.489], [9.341, 4.707, 7.91], [3.173, 3.007, 10.349], [3.84, 8.697, 8.218], [9.346, 7.273, 5.728], [1.255, 9.359, 6.343], [5.238, 0.676, 4.735], [0.555, 6.694, 7.74], [5.81, 1.168, 10.483], [3.514, 10.388, 10.523], [6.589, 3.716, 3.925], [8.207, 2.363, 9.149], [1.544, 3.839, 2.096], [0.232, 2.0, 6.571], [7.77, 1.497, 5.19], [5.735, 7.446, 10.126], [6.486, 3.94, 7.028], [5.973, 3.953, 9.649], [9.172, 4.215, 4.93], [2.88, 7.692, 1.167], [2.433, 1.815, 4.477], [10.172, 0.996, 3.377], [7.068, 0.435, 2.259], [8.529, 9.07, 3.68], [3.411, 10.129, 2.958], [8.452, 3.242, 1.788], [9.042, 7.918, 8.796], [3.662, 8.134, 4.748], [0.981, 1.152, 9.056], [8.115, 5.682, 10.023], [1.147, 9.076, 9.961], [1.206, 4.742, 5.097], [9.272, 10.387, 6.669], [1.425, 7.028, 3.809], [9.811, 6.159, 2.701], [10.412, 3.599, 10.508], [6.95, 6.459, 3.612], [3.21, 0.78, 7.571], [5.062, 5.219, 1.313], [0.496, 6.273, 0.108], [8.27, 8.769, 0.963], [9.407, 0.727, 0.602], [3.556, 3.312, 6.752], [3.963, 4.707, 4.261], [6.592, 9.558, 8.523], [1.38, 3.998, 8.444], [3.139, 5.983, 9.687]], "Sn": [[9.08, 10.245, 2.161], [5.003, 9.436, 4.211], [9.935, 6.202, 9.303], [6.503, 1.782, 3.571]], "Zn": [[2.278, 5.616, 7.95], [7.705, 1.046, 10.598], [1.739, 3.065, 5.872], [7.398, 5.384, 8.175], [2.808, 2.557, 8.504], [2.656, 8.234, 2.966], [2.729, 6.065, 4.917], [2.86, 8.024, 9.818], [5.554, 7.846, 8.021], [8.37, 3.911, 10.664], [7.512, 8.389, 9.927], [5.419, 5.255, 3.218], [2.875, 8.304, 6.588], [3.108, 3.209, 3.279], [0.774, 5.237, 3.134], [4.756, 7.288, 1.145], [7.345, 7.272, 5.459], [7.37, 7.926, 2.422], [0.802, 8.027, 0.867], [7.68, 3.415, 5.703], [9.726, 1.112, 5.316], [4.142, 1.595, 6.052], [5.035, 5.643, 9.906], [1.311, 0.359, 7.272], [4.771, 4.822, 6.348]]}}, "run_times": ["r²SCAN response to a field in our DFT code, 4 runs (97 to 102 atoms): 27 to 36 s each on one H100."]}